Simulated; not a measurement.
{"formula": "ZnWO3F2", "space_group": "Cmcm", "property": "point defect", "of": {"defect": "Tm on Zn's site"}, "method": {"name": "HSE06 supercell at one k-point, with the atoms held where r²SCAN left them after a search in PBEsol, and corrected for its size, with the 4f electrons of Tm held in the core, as many as Tm³⁺ has", "program": "VASP 6.6.1, with our DFT code for the band gap and the permittivities, and pydefect 0.10.1 for the correction", "known_error": "This sort of defect wasn't checked systematically, but donors' levels deeper than 0.1 eV were 0.3 eV from measured ones on average, and anion vacancies' 0.5 eV; any level at which the 4f shell of Tm gains or loses an electron is missing, and so is any charge that needs one."}, "notes": ["Charges from +1 to −1 were calculated, in a supercell of 70 atoms whose images lie 9.6 Å apart. There, at one mean-value k-point, away from Γ, VASP relaxed ten defect structures with PBEsol, and then, with r²SCAN, the best at each charge that the defect held. A relaxation stops, often at its first step in the second functional, once it is predicted to gain under 4 meV more in the first or 8 meV in the second, and that gain is counted. One that runs out of steps may have up to 50 meV left. The size correction (after Kumagai and Oba) uses a static permittivity of 9 to 62 by axis.", "Only the nearest neighbours are listed, so longer bonds may be left out.", "In such a compound of W, HSE06's gap may be too wide as well as too narrow, and the levels' depths err with it.", "The remaining notes are on the crystal's structure and ground state.", "In a wide-gap oxide of Ti, V, Nb, Ta, Mo or W, the gap in r²SCAN is typically 0 to 15% below the measured edge of absorption, by our tests."], "caution": "Some of these results are doubtful; see the notes after them.", "structure": {"cell": {"a": 3.655, "b": 10.042, "c": 9.627}, "sites": [["Zn", "4a", 0, 0, 0], ["W", "4c", 0, 0.2686, 0.25], ["O", "4c", 0, 0.8136, 0.25], ["O", "8f", 0, 0.157, 0.11], ["F", "8f", 0, 0.4296, 0.1095]], "relaxed_in": "r²SCAN", "starting_structure": "a calculated one from the Open Quantum Materials Database"}, "values": {"host_band_gap_eV": 5.04, "stable_charges": [1, 0], "further_charges_may_be_stable": true, "transition_levels": [{"charges": "+1/0", "above_valence_band_eV": null, "below_conduction_band_eV": null}]}, "ground_state": {"method": "r²SCAN", "program": "our DFT code", "energy_above_hull_meV_per_atom": 14, "magnetic_order": "none"}, "notes_on_the_results": {"notes": ["VASP then ran HSE06 on two of the defect's structures and on the perfect cell, with the atoms held. Those are the states that were stable in r²SCAN or might become so, and the hybrid hasn't tested any other charge. The valence-band top is the perfect cell's highest level, moved by r²SCAN's step from its k-point to the true top, and the gap of 5.0 eV is HSE06's by our DFT code. These values leave out spin–orbit coupling, which narrows the ground state's gap by 0.03 eV.", "As the Fermi level rises through the gap, the defect's charge goes from +1 to 0. (+1/0) isn't settled: at a charge of 0, the study in r²SCAN, with self-interaction taken out, traps its electron, and the hybrid binds it less than that study does, and by under 0.6 eV if at all, on a structure from that study. It isn't known whether the defect can turn negative.", "Counting from the valence-band top, the study from r²SCAN's energies, in the same gap, has (+1/0) at 4.39 eV. That study's energy at a charge of 0 isn't plain r²SCAN's, whose self-interaction tends to spread a carrier. The trapped electron's energy is taken from its orbital, as calculated in the same structure without that carrier.", "At a charge of +1, it has 3 O at 2.13 to 2.40 Å and 4 F at 2.21 Å, where Zn had 2 O at 1.90 Å and 4 F at 2.22 Å, and lies 0.3 Å off the site.", "With self-interaction taken out, the study in r²SCAN traps an electron 0.65 eV from the conduction-band bottom, at a charge of 0. Methods can differ by half an eV or more on such a carrier, even on one structure.", "The 4f electrons of Tm are held in the core, so any band edge, level or trapping that they would bring is left out. At a charge of −1 the extra electrons spread widely from each of the search's usual starting structures that settled in PBEsol, whose conduction band lies too low. So four distorted starting structures were relaxed again at a k-point where that band lies 0.12 eV higher. None gave a settled structure with those electrons localised in the gap. A DX centre isn't ruled out.", "These further numbers aren't settled. A state at a charge of 0 isn't counted, since a carrier is bound less than in r²SCAN with its self-interaction taken out. If it is counted, then by HSE06's own states, at +1 and 0, (+1/0) lies 0.24 eV below the conduction-band bottom. The energy of so spread an electron depends on the cell. At its one k-point, the perfect crystal's lowest empty level lies 0.06 eV above the conduction-band bottom, and the electron gains up to 0.15 eV by exchange with itself.", "No starting structure put a second electron into the first one's distortion, so a state with two may lie lower than any here, which would deepen its level or add one.", "The remaining notes are on the crystal's structure and ground state.", "The crystal's relaxation began in space group P2_1/m with 14 atoms in the primitive cell, and ended within 0.03 Å of the higher symmetry of space group Cmcm."]}, "run_times": {"this_property": ["Our DFT code, r²SCAN single point, 2 runs (14 atoms): 8 s (60 k-points) and 16 s (234 k-points) on 4 vCPUs (AMD EPYC).", "Our DFT code, HSE06 single point with band energies (14 atoms, 30 k-points, bands at 7 k-points): 61 s on 16 vCPUs (AMD EPYC).", "Our DFT code, r²SCAN single point with band energies (14 atoms, 108 k-points, bands at 4 k-points): 12 s on 4 vCPUs (AMD EPYC).", "Our DFT code, r²SCAN DFPT Γ-point phonons, permittivity and Born charges with their ground state (14 atoms, 60 k-points, further k-points of its own for the field's response): 36 s on 16 vCPUs (AMD EPYC).", "pydefect, finite-size charge corrections, 17 runs: 2 to 4 s each on 4 vCPUs, summing to 48 s.", "Its runs, timed or not, include those on the perfect crystal, and the semilocal search for the defect's structures."]}}